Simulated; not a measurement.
{"formula": "Ge4Te3Se", "space_group": "R3m", "property": "point defect", "of": {"defect": "F on Se's site"}, "method": {"name": "HSE06 supercell at one k-point, with the atoms held where r²SCAN+rVV10 left them after a search in PBEsol, and corrected for its size", "program": "VASP 6.6.1, with our DFT code for the band gap and the permittivities, and pydefect 0.10.1 for the correction", "known_error": "Twenty donors' levels were 0.13 eV from measured ones on average, but the eight deeper than 0.1 eV were 0.3 off and the worst 1.2."}, "notes": ["Only the nearest neighbours are listed, so longer bonds may be left out.", "The remaining notes are on the crystal's structure and ground state.", "The ground state's two gaps alone don't show whether spin–orbit coupling has inverted the bands."], "caution": "Some of these results are doubtful; see the notes after them.", "values": {"host_band_gap_eV": 0.48}, "structure": {"cell": {"a": 8.236, "c": 10.785}, "sites": [["Ge", "3a", 0, 0, 0], ["Ge", "9b", 0.1575, 0.8425, 0.3335], ["Te", "9b", 0.1664, 0.8336, 0.802], ["Se", "3a", 0, 0, 0.4559]], "relaxed_in": "r²SCAN+rVV10", "starting_structure": "an ordered model of a disordered alloy, made by putting other elements into a structure from the Materials Project or the Crystallography Open Database and relaxing it with the learned potential PET-OMat"}, "ground_state": {"method": "r²SCAN+rVV10", "program": "our DFT code", "energy_above_hull_meV_per_atom": 47, "magnetic_order": "none"}, "notes_on_the_results": {"notes": ["Charges from +1 to −3 were calculated, in a supercell of 48 atoms whose images lie 10.2 Å apart. There, at one mean-value k-point, away from Γ, VASP relaxed 20 defect structures with PBEsol, and then, with r²SCAN+rVV10, the best at each charge that the defect held. A relaxation stops, often at its first step in the second functional, once it is predicted to gain under 4 meV more in the first or 8 meV in the second, and that gain is counted. One that runs out of steps may have up to 50 meV left. The size correction (after Kumagai and Oba) uses a static permittivity of 38 to 106 by axis, from our DFT code's perturbation theory with r²SCAN. That functional gives this crystal a direct gap of only 0.35 eV, so the permittivity is a rough one, from a coarse k-mesh that avoids the points of high symmetry.", "VASP then ran HSE06 on five of the defect's structures and on the perfect cell, with the atoms held. Those are the states that were stable in r²SCAN or might become so, and the hybrid hasn't tested any other charge. The valence-band top is the perfect cell's highest level, moved by r²SCAN's step from its k-point to the true top, and the gap of 0.5 eV is HSE06's by our DFT code. These values leave out spin–orbit coupling, which narrows the ground state's gap by 0.06 eV.", "The study in r²SCAN has these doubts. The closed shell at a charge of −1 came out unstable beside a stable open one, from whose structure it wasn't started. So a lower form or spin of it may have been missed, and its energy and levels aren't settled. That charge may be the lowest in mid-gap, so the energy there isn't settled. The charge +1 would be stable if its energy weren't taken to move with the valence-band top from r²SCAN to HSE06. In our runs HSE06 gave about two thirds of such defects a positive charge, so any level near that band may be wrong, and +1 may be stable. The hybrid ran only on its structures, so a level beside a charge of −1 isn't settled here either.", "A carrier is widely spread in the hybrid. In so small a cell its exchange with itself and the size correction then make its level too deep, so that isn't settled. In our tests such acceptors came out 0.15 to 0.35 eV deeper than measured.", "A charge of +1 isn't counted, since its last carriers are probably the band's own, which only so small a cell holds near the defect.", "As the Fermi level rises through the gap, the defect's charge seems to go from +1 to 0, then −3. (+1/0) isn't settled, and came out 0.07 eV above the valence-band top and 0.41 eV below the conduction-band bottom. (0/−3) isn't settled, and came out 0.21 eV above the valence-band top and 0.27 eV below the conduction-band bottom. It takes more than one electron at once (negative U), and there the charge −1 lies 0.17 eV higher and −2 lies 0.12 eV higher.", "Counting from the valence-band top, the study from r²SCAN+rVV10's energies, in the same gap, has (0/−3) at 0.11 eV. Not all of that study's levels are settled.", "At a charge of +1, it has 1 Ge at 1.84 Å, where Se had 3 Ge at 2.61 Å, and lies 1.4 Å off the site, and 2 Ge atoms have moved 2.2 to 2.4 Å off their sites. At a charge of 0, with one unpaired electron and 33% of the atoms' spin on four Te and one Ge, it has 1 Ge at 1.85 Å, where Se had 3 Ge at 2.61 Å, and lies 1.4 Å off the site, and 2 Ge atoms have moved 2.2 to 2.5 Å off their sites. At a charge of −3, it has 2 Ge at 1.94 to 2.13 Å, where Se had 3 Ge at 2.61 Å, and lies 1.5 Å off the site, and one Ge atom has moved 2.1 Å towards the defect's site.", "At a charge of +1 and 0 a carrier has a wide orbital, which in so small a cell gains up to 0.10 eV too much by exchange with itself, so it may be bound that much less.", "At a charge of −3 at least one starting structure didn't settle, or rearranged the whole cell, and is left out. That near the conduction-band bottom, and at so high a charge, (0/−3) may not lie in the gap at all, given the error of the correction for the cell's size.", "The remaining notes are on the crystal's structure and ground state.", "In r²SCAN+rVV10, a gap as narrow as this crystal's is often half the real one, or less."]}, "run_times": {"this_property": ["Our DFT code, r²SCAN single point, 2 runs (8 atoms): 6 s (54 k-points) and 7 s (196 k-points) on 4 vCPUs (AMD EPYC).", "Our DFT code, r²SCAN single point with band energies, 4 runs (8 atoms, 108 k-points): from 9 s (bands at 28 k-points) to 20 s (bands at 101 k-points) on 4 vCPUs (AMD EPYC), summing to 49 s.", "Our DFT code, HSE06 single point with band energies (8 atoms, 80 k-points, bands at 3 k-points): 69 s on 16 vCPUs (AMD EPYC).", "Our DFT code, r²SCAN DFPT permittivity and Born charges with their ground state (8 atoms, 50 k-points): 2.4 min on 4 vCPUs (AMD EPYC).", "Our DFT code, r²SCAN DFPT Γ-point phonons with their ground state (8 atoms, 50 k-points): 22 s on 16 vCPUs (AMD EPYC).", "pydefect, finite-size charge corrections, 25 runs: 2 to 3 s each on 4 vCPUs, summing to 57 s.", "Its runs, timed or not, include those on the perfect crystal, and the semilocal search for the defect's structures."]}}